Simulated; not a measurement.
{"formula": "C13H9Cl2N5O2S", "space_group": "P-1", "property": "band gap", "method": {"name": "HSE06, without phonons or spin–orbit coupling, but for the values that name the coupling", "program": "dft", "known_error": "In our tests on crystals of molecules or rare-gas atoms, HSE06's gap was 2 to 4.6 eV narrower than our G₀W₀'s and 3.8 narrower than one measured band gap, though 0.3 above one edge of absorption."}, "notes": ["Coordinates of k are in the reciprocal axes of the conventional cell."], "structure": {"cell": {"a": 7.427, "b": 8.394, "c": 12.808, "alpha": 89.16, "beta": 84.23, "gamma": 64.5}, "sites": [["C", "2i", 0.0295, 0.2348, 0.0153], ["C", "2i", 0.0482, 0.2963, 0.9146], ["C", "2i", 0.1818, 0.1902, 0.0802], ["C", "2i", 0.2239, 0.3139, 0.8805], ["C", "2i", 0.2616, 0.1598, 0.3683], ["C", "2i", 0.3327, 0.9576, 0.6976], ["C", "2i", 0.3359, 0.279, 0.3331], ["C", "2i", 0.3546, 0.2076, 0.0452], ["C", "2i", 0.3763, 0.2694, 0.9459], ["C", "2i", 0.379, 0.7172, 0.4627], ["C", "2i", 0.3907, 0.9813, 0.371], ["C", "2i", 0.4047, 0.0799, 0.6635], ["C", "2i", 0.4608, 0.7791, 0.6986], ["H", "2i", 0.1037, 0.2043, 0.3937], ["H", "2i", 0.1287, 0.2825, 0.6446], ["H", "2i", 0.1618, 0.144, 0.1579], ["H", "2i", 0.1742, 1.0045, 0.7229], ["H", "2i", 0.2341, 0.4173, 0.3316], ["H", "2i", 0.4024, 0.6854, 0.7241], ["H", "2i", 0.4725, 0.1726, 0.0964], ["H", "2i", 0.5103, 0.2845, 0.9182], ["H", "2i", 0.4759, 0.3386, 0.5082], ["O", "2i", 0.0941, 0.5623, 0.741], ["O", "2i", 0.4602, 0.3907, 0.7519], ["N", "2i", 0.0923, 0.7613, 0.4202], ["N", "2i", 0.1255, 0.8893, 0.3807], ["N", "2i", 0.2465, 0.6516, 0.4725], ["N", "2i", 0.2684, 0.2617, 0.6631], ["N", "2i", 0.3069, 0.8645, 0.4069], ["S", "2i", 0.2626, 0.3984, 0.7559], ["Cl", "2i", 0.1412, 0.6559, 0.1642], ["Cl", "2i", 0.1842, 0.7871, 0.9383]], "relaxed_in": "r²SCAN+rVV10", "starting_structure": "a measured one from the Crystallography Open Database"}, "values": {"band_gap_eV": 4.52, "gap_type": "indirect", "valence_top_at": "zone-boundary point k = (0.5, 0.5, 0.5)", "conduction_bottom_at": "zone-boundary point k = (0.5, 0, 0)", "least_direct_gap_eV": 4.56, "least_direct_gap_at": "zone-boundary point k = (0.5, 0.5, 0)", "band_gap_with_spin_orbit_eV": 4.52}, "ground_state": {"method": "r²SCAN+rVV10", "program": "dft", "energy_above_hull_meV_per_atom": 370, "band_gap_eV": 3.69, "magnetic_order": "none"}, "notes_on_the_results": {"notes": ["Spin–orbit coupling doesn't change the gap in r²SCAN on this structure, and so is taken not to change HSE06's."]}, "run_times": {"this_property": ["HSE06 single point with band energies (64 atoms, 12 k-points, bands at 7 k-points): 43 s on 32 vCPUs (Intel Xeon).", "r²SCAN single point, 2 runs (64 atoms): 7 s (18 k-points) and 25 s (75 k-points) on 16 vCPUs (AMD EPYC).", "r²SCAN single point with band energies, 3 runs (64 atoms, 18 k-points): from 14 s (bands at 30 k-points) to 35 s (bands at 66 k-points) on 16 vCPUs (AMD EPYC), summing to 68 s.", "r²SCAN+SOC single point with band energies (64 atoms, 18 k-points, with a search for the band edges over many further k-points): 40 s on 16 vCPUs (AMD EPYC).", "Together these used 60 vCPU-minutes.", "Of these, the runs added for a study of the band edges with spin–orbit coupling (methods run: r²SCAN, r²SCAN+SOC) used 37 vCPU-minutes.", "A calculation may also rest on runs that weren't added for it."]}}